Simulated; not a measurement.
{"formula": "NaCuIn2Se4", "space_group": "I-4", "property": "refractive index and optical absorption", "method": {"name": "r²SCAN+rVV10 by independent particles, moved to HSE06's gap, without excitons, local fields, phonons or spin–orbit coupling", "program": "dft", "known_error": "In our tests on 54 crystals with direct gaps over 1.2 eV, it missed the refractive index measured below the gap by 3% on average, while Abbe numbers were about a quarter too high, and absorption near the edge was often only half the measured."}, "notes": ["The onsets share the error of HSE06's gap. In our tests on 80 compounds of Cu or Ag, HSE06 missed the measured gap by 0.35 eV on average, and was usually too narrow.", "The remaining notes are on the crystal's structure and ground state.", "r²SCAN+rVV10 puts Cu's and Ag's filled d levels too high, so such a compound's gap is typically 0.6 to 1.1 eV too narrow, and can close."], "caution": "Some of these results are doubtful; see the notes after them.", "values": {"refractive_index_at_long_wavelengths": 2.6, "electronic_permittivity": 6.78, "refractive_index_at_589_nm": 2.86, "refractive_index_at_589_nm_by_polarisation": {"across c": 2.91, "along c": 2.75}, "birefringence_at_long_wavelengths": 0.052, "birefringence_at_589_nm": 0.162, "abbe_number": null, "onset_of_direct_absorption_at_1_per_μm_eV": 1.42, "onset_above_band_gap_eV": 0.08, "onset_of_direct_absorption_at_10_per_μm_eV": 2.48, "direct_absorption_at_589_nm_per_μm": 7.1, "efficiency_of_an_ideal_solar_cell_0.5_μm_thick_by_direct_absorption_percent": 31.3}, "structure": {"cell": {"a": 6.039, "c": 11.804}, "sites": [["Na", "2a", 0, 0, 0], ["Cu", "2c", 0, 0.5, 0.25], ["In", "2b", 0, 0, 0.5], ["In", "2d", 0, 0.5, 0.75], ["Se", "8g", 0.2261, 0.2518, 0.364]], "relaxed_in": "r²SCAN+rVV10", "starting_structure": "a calculated one from the Open Quantum Materials Database"}, "ground_state": {"method": "r²SCAN+rVV10", "program": "dft", "energy_above_hull_meV_per_atom": 56, "magnetic_order": "none"}, "notes_on_the_results": {"notes": ["Every transition is moved up by 0.77 eV, which makes the least direct gap 1.35 eV, as in HSE06. That is also its band gap.", "The transition across r²SCAN+rVV10's least direct gap, at Γ, is allowed: its Kane energy 2|p|²/m is 1.51 eV, as a mean over polarisations (0.00 across c and 4.5 along c). Another strong transition lies only 0.11 eV higher, and isn't counted.", "Some polarisation reaches 1 per μm at 1.36 eV, and at 1.46 eV all of them do, a spread of 0.11 eV. By axis, it is first reached at 1.46 eV across c and 1.36 eV along c.", "Up to 8 eV, the mean ε₂, smoothed by 0.1 eV, has peaks of 6.6 at 3.0 eV, 7.1 at 5.4 eV and 7.8 at 7.1 eV.", "Light of 589 nm lies above the direct gap, so the index there is the real part of a complex one, which we haven't tested and which can change fast with the wavelength. The mean index rises by 0.1724 from 656 to 486 nm, for an Abbe number of 10.8, which doesn't count, since the crystal absorbs at or near those wavelengths.", "Sunlight (AM1.5G) offers 34.8 mA/cm² above the band gap of 1.35 eV, of which a film 500 nm thick on a mirror, with no reflection at its front, absorbs 32.4. With only the radiative loss of a perfect absorber with that gap, a film's efficiency would be 31.3%. That is as uncertain as the absorption near the edge.", "The shift exceeds the gap that it corrects, so the strength of the absorption near the edge is uncertain."]}, "run_times": {"this_property": ["HSE06 single point with band energies (8 atoms, 75 k-points, bands at 4 k-points): 55 s on 16 vCPUs (Intel Xeon).", "r²SCAN+rVV10 single point with independent-particle optics (8 atoms, 144 k-points, 36-point k-mesh for the optics, 99 bands, k·p interpolation between the k-points): 57 s on 4 vCPUs (Intel Xeon).", "r²SCAN+rVV10 single point with independent-particle optics (8 atoms, 144 k-points, 1 k-point for the optics, 13 empty bands): 62 s on 4 vCPUs (Intel Xeon).", "Together these used 23 vCPU-minutes."]}}